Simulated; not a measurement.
{"step": "AlH2I* → AlH2* + I*", "face": "Cu(111)", "about": "Part of a network of reactions for the thermal atomic layer deposition of Cu on itself. The slab was cut from the crystal at rev-vdW-DF2's lattice (a = 3.608 Å), and is 6.2 Å thick, with its lowest 50% of atoms held. In rev-vdW-DF2's tests of this slab with Cl, CO and an adatom, a finer k-mesh than the energies' moved an energy of adsorption by up to 0.02 eV (1.4%), a wider cell (where the site was the same) by 0.03 eV (2.2%), and more held layers by 0.04 eV (3.0%), where the percentages are of those energies' mean size.", "method": "Plane-wave PAW DFT in our DFT code. rev-vdW-DF2 made the structures and vibrations, from starts that learned potentials proposed, and r²SCAN+rVV10, optB88-vdW and RPBE are single points on those structures. optB88-vdW is close kin to rev-vdW-DF2, so their agreement shows little, and RPBE has no dispersion, so it binds large fragments too weakly. A star marks what is adsorbed. Each fragment is alone in its cell on a clean face, where a film that grows is crowded and rough. Energies are electronic, with no zero-point energy unless they say so. The slab is Cu64, with its lowest 32 atoms held, in a cell of 0.90 nm² by 22.5 Å, with a dipole correction. Its k-mesh is 2×2 shifted for structures and 4×4 shifted for energies, which are extrapolated from a Gaussian smearing of 0.2 eV. Each energy had a search for lower electronic states. rev-vdW-DF2's also tested for a magnet, and the other methods have spin only where it found one. Wavenumbers are with the slab held still, so by the reduced mass the stretch of a bond to one of its atoms is too low, by up to about half where that atom is much the lighter. Reactants and products are each at their lowest found, and apart, from runs that aren't among those timed here. Free molecules and solids were relaxed in rev-vdW-DF2 too, in cells and meshes of their own, and each method has one cutoff for them and the slab. Atoms count as bonded within 1.22 times the sum of their covalent radii plus 0.1 Å, and hollows of different stacking aren't told apart.", "search": "The learned potential PET-MAD began 18 scans and 40 guesses with the bonds half made, and refined the lowest, which it also tried at 24 other places. Another learned potential climbed from 32 copies of the lowest tops. DFT tried 3 of the lowest paths, and a lower one may exist. Moves between sites and conformers are taken to be faster than the step. One calculator jumped between all these structures, which is the likely cause of any warning on its trajectory's energy.", "known_errors": ["Against 15 barriers of small molecules on Ru, Rh, Ir and NiAl, derived from measurements (three are those of functionals that match molecular beams, one of them RPBE), the mean absolute error was 0.41 eV (46% of the mean size) in rev-vdW-DF2, 0.50 (55%) in r²SCAN+rVV10, 0.35 (39%) in optB88-vdW and 0.16 (18%) in RPBE. On average rev-vdW-DF2 put the 7 from the gas 0.56 eV (77%) too low, the 5 splittings on the surface 0.29 eV (31%) too low and the 3 recombinations 0.28 eV (22%) too high. In rev-vdW-DF2, 29 differences between them of over 0.2 eV (0.87 on average) were 58% off, and 86% had the right sign. So rev-vdW-DF2 missed our pass mark (0.2 eV and 25%, with differences under 50% off and 85% right in sign). RPBE met it. Trends between faces are barely tested. No measured case had a halogen, a precursor or a large ligand, or was on Mo or a silicide.", "In all 26 whole reactions that were checked against tabulated enthalpies (of metal halides, carbonyls and RuO₄), all four methods put the way from the gaseous precursor to the film too far uphill, by a mean 1.6 to 1.9 eV a molecule (47% to 57% of the mean size). Their spread doesn't show this error, and how it's shared among the steps is unknown.", "A random 162 steps were searched again on PET-MAD alone, about three times as hard and from another seed. In rev-vdW-DF2 its top was over 0.1 eV lower (about 14% of a typical barrier) in 24, and that much higher in 11. Only 10 of the lower ones were converged saddles that lead to the products, and those were at most 0.5 eV lower.", "As a test of the program alone, VASP made r²SCAN+rVV10 single points on the same structures for 1099 steps of smaller fragments without spin. Its barriers differed from our DFT code's by a mean 0.004 eV (0.6% of their mean size), and by at most 0.03."], "outcome": "The top is a saddle that was converged on DFT's forces, with a negative curvature along its mode. DFT relaxations from its two sides gave the structures before and after it. Those could stop at 0.05 eV/Å, so either may be a shelf and no true minimum.", "top_above_the_reactants_eV": {"rev-vdW-DF2": 0.06, "r²SCAN+rVV10": 0.03, "optB88-vdW": 0.07, "RPBE": 0.09, "range": "0.06 eV, of values near zero (0.04 eV without RPBE)"}, "top_above_the_free_molecule_eV": {"rev-vdW-DF2": -1.91, "r²SCAN+rVV10": -2.44, "optB88-vdW": -1.81, "RPBE": -0.94, "range": "1.50 eV, 85% of their mean size (0.63 eV without RPBE)", "signs": "agree"}, "reaction_energy_eV": {"rev-vdW-DF2": 0.05, "r²SCAN+rVV10": 0.0, "optB88-vdW": 0.06, "RPBE": 0.06, "range": "0.06 eV, of values near zero (0.06 eV without RPBE)", "signs": "too near zero to tell"}, "rates": {"about": "By transition-state theory, at kT/h over the highest in free energy of the top and the two sides, with no tunnelling, diffusion or count of equivalent paths. Where two fragments meet, a constant is per site, and is to be multiplied by both coverages. The adsorbate's atoms vibrate harmonically on a rigid slab, with imaginary modes and those under 50 cm⁻¹ raised to that, which understates the entropy of what is loosely bound.", "°C": [200, 300, 400], "forward": {"rev-vdW-DF2_zero_point_change_to_the_top_eV": -0.02, "rev-vdW-DF2_prefactor_over_the_top_at_300_°C_per_s": "3.2e+12", "log10_rate_constant_per_s": {"rev-vdW-DF2": [12.1, 12.2, 12.2], "r²SCAN+rVV10": [12.4, 12.4, 12.5], "optB88-vdW": [11.9, 12.1, 12.1], "RPBE": [11.7, 11.8, 12.0], "range": [0.7, 0.6, 0.5], "range_without_RPBE": [0.5, 0.3, 0.4]}}, "backward": {"rev-vdW-DF2_zero_point_change_to_the_top_eV": 0.0, "rev-vdW-DF2_prefactor_over_the_top_at_300_°C_per_s": "2.2e+12", "log10_rate_constant_per_s": {"rev-vdW-DF2": [12.3, 12.3, 12.3], "r²SCAN+rVV10": [12.1, 12.2, 12.2], "optB88-vdW": [12.3, 12.3, 12.3], "RPBE": [12.0, 12.1, 12.1], "range": [0.3, 0.2, 0.2], "range_without_RPBE": [0.2, 0.1, 0.1]}}, "from_the_gas": {"about": "Of an ideal gas that is trapped at every collision, and then either leaves or takes this step, on 15 sites a nm².", "collisions_per_site_and_s_at_10_Pa": [6500.0, 5900.0, 5400.0], "log10_chance_per_collision": {"rev-vdW-DF2": [0.0, 0.0, 0.0], "r²SCAN+rVV10": [0.0, 0.0, 0.0], "optB88-vdW": [0.0, 0.0, 0.0], "RPBE": [0.0, 0.0, 0.0], "range": [0.0, 0.0, 0.0], "range_without_RPBE": [0.0, 0.0, 0.0]}}}, "in_rev-vdW-DF2": {"apart": {"AlH2I*": "Al to 3 Cu; H to 1 Cu; I to 3 Cu", "AlH2*": "Al to 3 Cu; H to 1 Cu", "I*": "I to 3 Cu"}, "along_the_path": {"before": {"eV_against_the_top_on_the_structures_mesh": -0.06, "parting_Al1–I4_Å": 2.87, "bonded": "Al to 3 Cu; H to 1 Cu; I to 3 Cu"}, "top": {"eV_against_the_top_on_the_structures_mesh": 0.0, "parting_Al1–I4_Å": 3.7, "bonded": "Al to 4 Cu; H to 1 Cu; I to 3 Cu"}, "after": {"eV_against_the_top_on_the_structures_mesh": -0.03, "parting_Al1–I4_Å": 4.36, "bonded": "Al to 3 Cu; H to 1 Cu; I to 3 Cu"}}, "at_the_top": {"bonds_to_the_slab_Å": {"Al1–Cu(s)": [2.35, 2.39, 2.83, 2.88], "H3–Cu(s)": [1.63], "I4–Cu(s)": [2.69, 2.7, 2.72]}, "own_bonds_Å": {"Al1–H2": 1.58, "Al1–H3": 1.79}, "bader_charge_e": 0.35, "bader_charges_e": {"Al1": 1.82, "H2": -0.68, "H3": -0.52, "I4": -0.27}, "work_function_eV": {"clean": 5.02, "with_it": 4.91}, "d_band_centre_of_the_bonded_atoms_when_clean_eV": -2.44, "largest_move_of_a_slab_atom_Å": 0.12, "wavenumbers_cm-1": "42i 39 44 105 162 282 309 392 420 1026 1360 1886", "structure_Å": "Al1 0.00 0.00 1.92; H2 0.15 0.24 3.48; H3 -0.84 -1.56 1.65; I4 3.12 -1.96 2.29; Cu(s) -0.75 -1.27 0.04; Cu(s) -1.93 1.02 0.05; Cu(s) 1.82 -1.13 0.07; Cu(s) 0.61 1.09 -0.07; Cu(s) 3.13 -3.44 0.04; Cu(s) 4.44 -1.17 0.04"}}, "notes": ["No barrier was sought between the gas and its adsorbed state."], "run_times": ["a search for a fragment's poses with the learned potential PET-MAD (68 atoms): 271 s on 16 vCPUs (Intel Xeon).", "a search for a step's saddles with the learned potential PET-MAD (68 atoms): 362 s on 16 vCPUs (AMD EPYC).", "rev-vdW-DF2 search for a saddle and its ends in our DFT code, with the learned potential PET-MAD choosing the steps (68 atoms): 659 s on 16 vCPUs (Intel Xeon).", "rev-vdW-DF2 relaxation of a slab in our DFT code (64 atoms): 33 s on 16 vCPUs (AMD EPYC).", "rev-vdW-DF2 single point on a slab in our DFT code, with a search for lower electronic states, 3 runs (64 to 68 atoms): 61 to 339 s each on 16 vCPUs (AMD EPYC, Intel Xeon).", "r²SCAN+rVV10 single point on a slab in our DFT code, with a search for lower electronic states, 2 runs (64 to 68 atoms): 156 to 314 s each on 16 vCPUs (AMD EPYC, Intel Xeon).", "optB88-vdW single point on a slab in our DFT code, with a search for lower electronic states, 2 runs (64 to 68 atoms): 51 to 116 s each on 16 vCPUs (AMD EPYC, Intel Xeon).", "RPBE single point on a slab in our DFT code, with a search for lower electronic states, 2 runs (64 to 68 atoms): 42 to 52 s each on 16 vCPUs (AMD EPYC).", "searches for saddles and their ends with a learned potential, and not DFT (68 atoms): 13 s on one shared H100.", "rev-vdW-DF2 force constants of an adsorbate by finite differences in our DFT code (68 atoms): 354 s on 16 vCPUs (Intel Xeon)."]}